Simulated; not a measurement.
{"material": "amorphous SiO₂/largely crystalline HfO₂ with an oxide layer of 50% Sr and 50% V", "family": "dipole layers between amorphous silica and largely crystalline hafnia", "design": {"dopant": "V", "codopant": "Sr", "share": 50}, "added_cations_1e14_per_cm2": {"Sr": 3.63, "V": 3.63}, "method": "Learned potentials made this structure. NEP89 quenched the two films, and PET-MAD relaxed them, and then, with every mass set to 25 u, melted the middle of the stack at 5000 K, held it at 3200 K for 4.5 ps, cooled it to 1400 K in 9 ps and then to 100 K, and relaxed it. r²SCAN at 500 eV (PAW, Γ point, dipole correction) then relaxed it for up to 12 steps, towards 0.12 eV/Å. Atoms tagged 0 stayed where the potentials put them, and those tagged 2 moved as one body. The undoped stacks' and crystalline oxides' values were calculated beforehand in the DFT code, with the same PAW files. A threshold shift is the vacuum step of a blank, which is the same stack with a layer of HfO₂, less this stack's.", "check_against_measurements": "This method missed its check: for six elements, differences between mean shifts were 0.32 V off, where 0.25 was allowed and predicting no change gives 0.44. That supports a large change's direction, and not its size. The other quantities are unchecked. Measured with Sr alone, in other stacks: the most negative of five caps of unknown dose (Kirsch et al., Applied Physics Letters, 2008), whose shifts were 0.25 to 0.6 V in size (Sivasubramani et al., VLSI Symposium 2007). No measured shift was compared for V.", "limits": "There is no silicon channel, gate metal or fixed charge, and the layer was put at the interface by hand. The potentials have no explicit long-range electrostatics. PET-MAD's energies favour large dipoles more than r²SCAN's do, so it probably exaggerates differences between layers. The slab's free faces can set its gap. The melt's height is fixed by an assumed volume for each oxide, which the added thickness mostly repeats.", "note": "This is one small glass. Its step scatters from glass to glass by 0.6 to 1.2 V, depending on the layer, so only the mean of many is a prediction. A state's shares are as the DFT code divides it among the atoms, and another division would give other shares.", "zero_of_the_shifts": "The blank only adds HfO₂ to HfO₂, which should shift nothing, yet its vacuum step lies 0.26 ± 0.05 V from that of the stack with no layer, for an unknown cause. So the zero of these shifts is unsure by about that much, and those from the blank were mostly more negative than the measured ones.", "threshold_shift_of_all_cells_V": {"mean": -0.648, "standard_error": 0.08, "cells": 126, "mean_from_the_stack_with_no_layer": -0.387}, "r2SCAN": {"vacuum_step_hafnia_less_silica_eV": -1.545, "slab_gap_eV": 1.223, "highest_filled_state_shares": {"Si": 0.05, "O": 0.94, "Hf": 0.0, "V": 0.0, "Sr": 0.01}, "lowest_empty_state_shares": {"Si": 0.0, "O": 0.23, "Hf": 0.03, "V": 0.74, "Sr": 0.0}, "threshold_shift_V": -0.857, "largest_force_left_eV_per_angstrom": 0.105, "dopants": {"Sr": {"effective_coordination_number": 5.22, "oxygen_bond_angstrom": 2.499, "share_of_its_oxygens_on_Si": 0.48, "share_of_its_oxygens_on_Hf": 0.48}, "V": {"effective_coordination_number": 4.19, "oxygen_bond_angstrom": 1.753, "share_of_its_oxygens_on_Si": 0.28, "share_of_its_oxygens_on_Hf": 0.56}}, "Si_O_Si_bridges": 41, "oxygens_on_one_Si": 13, "O_O_bonds": 0}, "structure_from_the_learned_potentials": {"cell_angstrom": [10.5, 10.5, 29.0], "elements": "Si O O O O O Si Si Si O O Si O O O O Si O Si O O Si Si O O O Si O O Si O O Si Si O Si O Si O O Si Si Si O O O O O Si O O O O O O O O O Si O O O Si O Si O Si O O O Si O Hf Hf Hf O O O O O O O O O O O O Hf Hf Hf O O Hf Hf Hf O Hf Hf O Hf Hf O O O O O Hf O O O Hf Hf O Hf O O O Hf O Hf O O O O O O O O Hf O O O O O O Hf Hf Hf O Hf O O O O O O O V Sr O Sr O O O O O O V V O Sr Sr O V O O", "tags": "1110001011101001010110000001010001111000110010010101001010110110100101012222112221122111111211222121212111221111211122122111122222122121222111221111111111111111111111", "positions_angstrom": [[9.272, 4.876, 11.193], [9.045, 5.183, 9.604], [3.728, 7.737, 9.673], [1.648, 9.165, 5.381], [3.771, 7.743, 5.003], [7.476, 1.032, 5.644], [1.693, 0.913, 13.345], [8.667, 5.42, 8.057], [10.022, 0.861, 15.445], [0.565, 0.388, 12.314], [5.907, 3.958, 10.769], [5.131, 8.196, 5.79], [9.95, 8.627, 11.827], [7.151, 5.95, 7.937], [3.136, 3.356, 6.946], [8.481, 3.679, 11.842], [9.757, 3.975, 6.034], [1.09, 1.122, 14.83], [4.71, 3.02, 6.918], [4.801, 2.803, 13.25], [1.916, 4.236, 9.171], [0.182, 9.459, 5.997], [2.316, 7.725, 5.699], [6.136, 0.165, 7.666], [9.752, 8.157, 5.659], [8.655, 4.036, 7.223], [6.038, 0.501, 6.106], [1.698, 9.11, 10.586], [9.465, 2.635, 5.229], [1.77, 4.82, 10.682], [4.958, 1.707, 5.98], [1.26, 6.576, 5.28], [10.224, 6.617, 5.844], [2.536, 7.744, 10.762], [2.278, 2.279, 12.794], [5.424, 2.678, 10.036], [9.395, 7.368, 14.334], [5.891, 5.716, 6.948], [1.317, 1.88, 8.248], [0.708, 3.971, 6.752], [6.854, 0.138, 9.098], [3.616, 2.899, 12.13], [0.189, 0.71, 8.406], [9.818, 6.382, 7.416], [6.312, 0.284, 13.814], [0.458, 9.828, 7.573], [9.933, 0.17, 5.281], [4.096, 2.063, 10.813], [9.016, 1.282, 5.997], [3.031, 4.354, 11.602], [6.062, 6.858, 5.774], [10.334, 0.273, 9.931], [9.345, 1.273, 7.618], [4.539, 5.926, 7.84], [1.691, 6.426, 10.501], [2.402, 7.455, 7.309], [8.802, 6.266, 12.006], [9.585, 5.311, 5.106], [0.344, 9.788, 11.144], [3.009, 7.672, 12.322], [4.741, 8.423, 7.361], [5.838, 6.354, 16.524], [8.977, 7.7, 12.792], [5.104, 2.772, 8.462], [6.667, 9.194, 14.037], [5.697, 9.625, 5.283], [1.774, 3.389, 7.817], [0.359, 4.486, 11.371], [5.662, 4.224, 6.348], [9.391, 2.218, 16.185], [3.788, 7.325, 8.116], [6.54, 1.397, 10.053], [4.425, 4.567, 23.557], [7.925, 9.82, 23.576], [6.175, 1.903, 22.461], [7.925, 0.788, 22.183], [0.853, 4.984, 18.579], [9.112, 0.298, 14.305], [6.177, 8.525, 23.945], [4.426, 3.314, 21.973], [7.929, 8.569, 21.99], [9.21, 5.132, 19.764], [2.716, 9.761, 19.261], [6.173, 5.714, 23.99], [6.172, 0.469, 23.997], [7.141, 2.738, 14.319], [6.264, 2.117, 20.257], [2.781, 5.997, 18.619], [4.299, 8.706, 19.906], [6.053, 6.053, 18.691], [5.868, 9.875, 19.531], [4.425, 0.787, 22.175], [7.827, 6.886, 16.084], [1.104, 3.269, 19.88], [4.424, 9.821, 23.572], [0.925, 0.788, 22.176], [0.925, 4.569, 23.563], [7.809, 3.617, 19.832], [4.427, 8.567, 21.989], [6.29, 1.044, 18.409], [7.924, 4.567, 23.561], [0.915, 2.138, 18.286], [2.675, 0.471, 23.993], [4.481, 1.903, 18.37], [7.991, 10.259, 18.392], [2.732, 4.587, 20.072], [2.677, 7.157, 22.47], [9.672, 3.275, 23.936], [9.66, 2.393, 20.259], [7.945, 2.293, 18.283], [4.408, 3.331, 19.821], [1.048, 8.789, 19.868], [9.678, 8.528, 23.946], [7.803, 8.746, 19.676], [6.21, 7.446, 20.344], [2.908, 10.299, 13.238], [7.926, 6.043, 22.177], [9.674, 1.906, 22.465], [4.351, 7.355, 18.476], [9.676, 7.158, 22.471], [2.677, 5.716, 23.99], [7.869, 5.109, 15.25], [9.566, 6.323, 17.141], [2.648, 7.356, 20.404], [2.688, 2.126, 20.395], [2.676, 3.276, 23.928], [0.92, 3.315, 21.979], [9.676, 0.47, 23.997], [2.675, 1.904, 22.459], [7.924, 3.315, 21.976], [4.456, 4.784, 18.329], [9.675, 5.716, 23.991], [0.927, 6.04, 22.177], [7.56, 8.551, 12.834], [0.925, 8.566, 21.989], [7.607, 3.312, 16.209], [0.925, 9.822, 23.572], [6.176, 7.158, 22.469], [6.174, 3.273, 23.93], [9.67, 1.075, 18.348], [6.12, 4.68, 20.234], [2.865, 5.659, 16.543], [4.426, 6.04, 22.172], [2.675, 8.528, 23.943], [4.136, 1.158, 15.276], [4.478, 5.668, 14.318], [6.418, 1.489, 16.366], [5.569, 1.723, 14.687], [2.554, 0.812, 17.168], [7.564, 7.474, 18.169], [8.218, 1.389, 12.395], [2.71, 8.382, 15.056], [10.449, 10.493, 16.785], [7.336, 4.624, 17.94], [7.718, 9.53, 9.671], [10.188, 10.169, 19.695], [5.157, 8.552, 13.798], [10.09, 6.193, 18.75], [4.55, 5.278, 15.89], [9.693, 7.558, 20.094], [0.938, 6.902, 15.643], [6.533, 4.718, 12.938], [7.161, 8.659, 15.45], [3.467, 8.718, 13.652], [5.275, 3.729, 15.905], [1.093, 7.436, 18.326]]}, "structure_after_r2SCAN": {"cell_angstrom": [10.5, 10.5, 29.0], "elements": "Si O O O O O Si Si Si O O Si O O O O Si O Si O O Si Si O O O Si O O Si O O Si Si O Si O Si O O Si Si Si O O O O O Si O O O O O O O O O Si O O O Si O Si O Si O O O Si O Hf Hf Hf O O O O O O O O O O O O Hf Hf Hf O O Hf Hf Hf O Hf Hf O Hf Hf O O O O O Hf O O O Hf Hf O Hf O O O Hf O Hf O O O O O O O O Hf O O O O O O Hf Hf Hf O Hf O O O O O O O V Sr O Sr O O O O O O V V O Sr Sr O V O O", "tags": "1110001011101001010110000001010001111000110010010101001010110110100101012222112221122111111211222121212111221111211122122111122222122121222111221111111111111111111111", "positions_angstrom": [[9.325, 4.978, 11.174], [9.099, 5.201, 9.584], [3.756, 7.787, 9.667], [1.648, 9.165, 5.381], [3.771, 7.743, 5.003], [7.476, 1.032, 5.644], [1.729, 1.044, 13.221], [8.667, 5.42, 8.057], [10.044, 0.856, 15.279], [0.609, 0.538, 12.182], [5.971, 3.876, 10.717], [5.131, 8.196, 5.79], [9.99, 8.731, 11.788], [7.151, 5.95, 7.937], [3.136, 3.356, 6.946], [8.563, 3.769, 11.816], [9.757, 3.975, 6.034], [1.112, 1.178, 14.7], [4.71, 3.02, 6.918], [4.8, 2.957, 13.142], [1.875, 4.239, 9.168], [0.182, 9.459, 5.997], [2.316, 7.725, 5.699], [6.136, 0.165, 7.666], [9.752, 8.157, 5.659], [8.655, 4.036, 7.223], [6.038, 0.501, 6.106], [1.691, 9.212, 10.467], [9.465, 2.635, 5.229], [1.777, 4.933, 10.623], [4.958, 1.707, 5.98], [1.26, 6.576, 5.28], [10.224, 6.617, 5.844], [2.5, 7.835, 10.678], [2.267, 2.464, 12.758], [5.404, 2.611, 10.022], [9.361, 7.511, 14.21], [5.891, 5.716, 6.948], [1.317, 1.88, 8.248], [0.708, 3.971, 6.752], [6.815, 0.049, 9.101], [3.606, 3.043, 12.049], [0.189, 0.71, 8.406], [9.818, 6.382, 7.416], [6.3, 0.411, 13.62], [0.458, 9.828, 7.573], [9.933, 0.17, 5.281], [4.01, 2.126, 10.764], [9.016, 1.282, 5.997], [3.067, 4.512, 11.522], [6.062, 6.858, 5.774], [10.244, 0.319, 9.902], [9.345, 1.273, 7.618], [4.539, 5.926, 7.84], [1.669, 6.523, 10.334], [2.402, 7.455, 7.309], [8.805, 6.391, 11.902], [9.585, 5.311, 5.106], [0.357, 9.882, 11.082], [2.867, 7.755, 12.27], [4.741, 8.423, 7.361], [5.905, 6.482, 16.262], [8.942, 7.834, 12.67], [5.104, 2.772, 8.462], [6.627, 9.329, 13.865], [5.697, 9.625, 5.283], [1.774, 3.389, 7.817], [0.416, 4.666, 11.434], [5.662, 4.224, 6.348], [9.404, 2.237, 15.952], [3.788, 7.325, 8.116], [6.436, 1.271, 10.08], [4.466, 4.69, 23.24], [7.966, 9.942, 23.259], [6.216, 2.025, 22.144], [7.966, 0.91, 21.866], [1.018, 5.072, 18.054], [9.164, 0.254, 14.136], [6.218, 8.648, 23.628], [4.467, 3.437, 21.656], [7.97, 8.692, 21.673], [9.634, 4.944, 19.516], [2.682, 9.868, 18.989], [6.214, 5.837, 23.673], [6.213, 0.591, 23.68], [7.202, 2.813, 14.109], [6.296, 2.275, 19.964], [2.867, 6.135, 18.318], [4.33, 8.853, 19.603], [6.129, 6.216, 18.434], [5.903, 10.022, 19.281], [4.466, 0.909, 21.858], [7.897, 7.023, 15.839], [1.053, 3.481, 19.553], [4.465, 9.944, 23.255], [0.966, 0.911, 21.859], [0.966, 4.691, 23.246], [7.89, 3.783, 19.555], [4.468, 8.689, 21.672], [6.295, 1.194, 18.177], [7.964, 4.689, 23.244], [0.877, 2.264, 18.026], [2.716, 0.594, 23.676], [4.482, 2.041, 18.099], [7.953, 10.418, 18.03], [2.74, 4.752, 19.768], [2.718, 7.28, 22.153], [9.712, 3.398, 23.619], [9.677, 2.354, 19.996], [7.967, 2.451, 18.016], [4.406, 3.47, 19.534], [1.041, 8.858, 19.568], [9.719, 8.65, 23.629], [7.902, 8.929, 19.358], [6.259, 7.595, 20.039], [2.936, 10.43, 13.062], [7.966, 6.165, 21.86], [9.715, 2.028, 22.148], [4.414, 7.525, 18.162], [9.717, 7.281, 22.154], [2.718, 5.838, 23.674], [7.937, 5.22, 15.019], [9.647, 6.392, 16.837], [2.683, 7.487, 20.081], [2.68, 2.305, 20.079], [2.717, 3.398, 23.611], [0.961, 3.438, 21.662], [9.717, 0.593, 23.68], [2.716, 2.027, 22.142], [7.965, 3.438, 21.659], [4.535, 4.935, 18.062], [9.716, 5.838, 23.674], [0.968, 6.162, 21.86], [7.522, 8.657, 12.672], [0.966, 8.688, 21.672], [7.68, 3.426, 15.962], [0.966, 9.945, 23.255], [6.217, 7.28, 22.152], [6.215, 3.396, 23.613], [9.641, 1.17, 18.142], [6.204, 4.836, 19.955], [2.975, 5.796, 16.235], [4.467, 6.163, 21.855], [2.716, 8.65, 23.626], [4.15, 1.251, 15.094], [4.543, 5.829, 14.04], [6.43, 1.643, 16.146], [5.568, 1.867, 14.522], [2.548, 0.93, 16.97], [7.67, 7.622, 17.889], [8.245, 1.479, 12.285], [2.648, 8.527, 14.936], [10.483, 10.532, 16.637], [7.506, 4.839, 17.721], [7.718, 9.442, 9.606], [9.96, 10.062, 19.44], [5.108, 8.686, 13.627], [10.224, 6.23, 18.414], [4.636, 5.424, 15.611], [9.773, 7.492, 19.803], [0.998, 6.754, 15.221], [6.57, 4.806, 12.788], [7.107, 8.786, 15.274], [3.42, 8.841, 13.535], [5.354, 3.86, 15.633], [1.126, 7.505, 18.027]]}, "run_times": ["melt and quench of 2 cells with the learned potential PET-MAD, 64 runs (166 atoms): 2,007 to 5,670 s each on 4 vCPUs (AMD EPYC, Intel Xeon).", "r²SCAN relaxation, 128 runs (166 atoms): 115 to 1,144 s each on 16 vCPUs (AMD EPYC, Intel Xeon).", "HSE06 single point, 4 runs (166 atoms): 723 to 1,045 s each on 16 vCPUs (AMD EPYC, Intel Xeon)."]}